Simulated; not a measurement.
{"film": "amorphous Y₂O₃", "guest": "W", "charge": "+5", "method": "Plane-wave PAW DFT in our DFT code, at Γ, in fixed periodic cells with one added atom of the guest. Many starts were proposed by a learned potential, and r²SCAN found every structure here, with a cutoff of 330 eV, coarse grids and a held total spin. Energies are single points at those structures, with a free spin and the program's search for lower electronic states, in r²SCAN, r²SCAN+rVV10 and PBEsol at 570 eV, and in HSE06 and DD-PBE0 at 510 eV. (The cutoffs are smooth, and the program's warnings quote their upper ends, 10% higher.) Another method may prefer another site, spin or path than r²SCAN's. DD-PBE0 is PBE0 with 1/ε∞ of exact exchange, here 0.26. A full shell with a wide gap was tested for a magnetic state only in r²SCAN. There is no spin–orbit coupling, and no thermal or zero-point term. A cell's highest filled and lowest empty Kohn–Sham levels are given where they lie at the guest, shifted for its images, which can put them outside the gap.", "cells": "The film is modelled by 6 periodic cells, with no surface, which were chosen from 12 for a low energy and a wide gap. First the learned potential PET-MAD-S 1.6 quenched them from the melt at a median rate of about 600 K/ps, with springs to keep hot anions from pairing. r²SCAN, in an earlier build of our DFT code, then aged each by keeping whichever of over 100 local disturbances lowered it, and r²SCAN+rVV10 relaxed it to zero stress. This record uses 1 of them. Cell 1 is left out, as its film partly crystallised during the searches.", "check_against_measurements": "This film and charge haven't been checked. In the method's main check, which it missed, singly charged ions' barriers in SiO₂ and As₂Se₃ were about a quarter too low. Six looser comparisons were from 56% too low to 31% too high, and four disputed or doubtful measurements were missed by factors of 2 to 9.", "known_errors": "Cells' barriers scatter by a median 21% of their mean. A missed chain leaves a barrier too high, and a missed site too low. Searched twice as hard from another seed, 11 barriers under 2.8 eV moved by a mean of 7% (37% at worst). Higher ones are usually too high: 11 moved by a mean of 12% (39% at worst), mostly downwards. The RPA, at r²SCAN's structures, differed from 113 full shells' barriers by a mean of 4%, and VASP's r²SCAN from 14 barriers by 1%. In cells four times as large, 9 barriers at charge +1 moved by a mean of 1.4%, and 3 other saddles weren't found again. Real films have rarer and deeper traps, and other defects, than a few small cells do.", "film_alone": {"atoms_in_a_cell": {"O": 63, "Y": 42}, "density_g_per_cm3": 5.19, "r²SCAN_permittivity_at_Γ_as_a_median_of_three_cells": {"static": 17.87, "optical": 3.85}, "gap_at_Γ_eV": {"r²SCAN": 4.22, "r²SCAN+rVV10": 4.15, "PBEsol": 3.64, "HSE06": 5.21, "DD-PBE0": 6.03}}, "definitions": "A cell's barrier is the highest top on the lowest chain of hops found that takes the guest from its lowest site to a site at least 10 Å away, and counts from the lowest site. The search, in r²SCAN, pulled the guest from the low sites in many directions, ran elastic bands between some of them, converged the saddles that mattered, and relaxed to both sides of each. The other methods were run only at the first site and r²SCAN's one or two highest tops, so they can miss their own highest. It's that atom's own barrier, with no field and no other defect. The charge is the whole cell's, and the barrier has no correction for its images. The film's strain energy is that of its atoms as they stand, with the guest taken away, over the untouched film. Its lasting change compares the last site with the first, each emptied and relaxed. Two of the film's atoms count as bonded up to 0.33 Å over their covalent radii's sum, unless both are Si, Ge, B or P and they share two or more N, O or C neighbours. A bond is listed as broken or made only if their distance also changes by over 0.5 Å, and a metal's contacts with metals, Si or Ge aren't listed.", "this_charge's_mean_energy_over_the_stablest_at_mid-gap_eV": {"r²SCAN": 0.0, "HSE06": 0.0}, "methods_spread_percent_of_r²SCAN's": 15, "rates": {"about": "log₁₀ of the rate a second of such a move, from each method's mean barrier, with an assumed prefactor of 10¹³ a second, no field, and the film and the charge unchanged. An error of 0.2 eV is 1.5 powers of ten at 400 °C.", "100 °C": {"r²SCAN": -67.4, "r²SCAN+rVV10": -68.4, "PBEsol": -56.0, "HSE06": -64.3, "DD-PBE0": -64.9, "r²SCAN's_slowest_and_fastest_cells": [-67.4, -67.4]}, "400 °C": {"r²SCAN": -31.5, "r²SCAN+rVV10": -32.1, "PBEsol": -25.3, "HSE06": -29.8, "DD-PBE0": -30.2, "r²SCAN's_slowest_and_fastest_cells": [-31.6, -31.6]}}, "doubts": ["Some of these results are doubtful; see the notes after them."], "notes_on_the_results": {"doubts": ["In cell 2 the guest leaves the film damaged, so a lower way probably exists, which may be a collective one."]}, "run_times": ["further relaxations at one charge, in r²SCAN at the searches' cutoff, in our DFT code (106 atoms): 132 s on one H100.", "a stretch of the search for hops, in r²SCAN at the searches' cutoff, in our DFT code, 3 runs (106 atoms): 828 to 1,866 s each on one H100.", "searches for saddles and their ends with a learned potential, and not DFT, 2 runs (106 atoms): 842 to 946 s each on one shared H100.", "bands that could complete a lower chain, in r²SCAN at the searches' cutoff, in our DFT code (106 atoms): 61 s on one H100.", "single points in r²SCAN, with the search for lower states, in our DFT code, 4 runs (105 to 106 atoms): 245 to 740 s each on 8 vCPUs (AMD EPYC 9755).", "single points in r²SCAN, then r²SCAN+rVV10, then PBEsol, with the search for lower states, in our DFT code, 3 runs (106 atoms): 256 to 355 s each on 8 vCPUs (AMD EPYC 9755).", "single points in HSE06, then DD-PBE0, with the search for lower states, in our DFT code, 3 runs (106 atoms): 25 to 31 s each on one H100.", "relaxations of the film with the guest taken out, in r²SCAN at the searches' cutoff, in our DFT code (105 atoms): 1,205 s on 4 vCPUs (AMD EPYC 9755)."]}